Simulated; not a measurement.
{"formula": "CsHgBr3", "space_group": "Pm-3m", "property": "plasma frequency and Fermi velocity", "method": {"name": "r²SCAN+rVV10", "program": "The DFT code and BoltzTraP2 26.3.1", "known_error": "In our tests on 28 metals, its plasma frequencies missed the measured ones by 13% in the median and were mostly too high, most of all in the magnets Fe and FeSn, at 1.7 and 2.6 times the measured."}, "notes": ["BoltzTraP2 interpolated the bands from 60 irreducible k-points. The sums over the Fermi surface are at 300 K, without spin–orbit coupling. The plasma frequency is Drude's, unscreened. All electrons are taken to have one mean free path λ, which isn't calculated. Correlations that make electrons heavier are left out.", "The remaining notes are on the crystal's structure and ground state.", "A real form can lie above another if it is made at high pressure or temperature. DFT can also misrank two forms, as r²SCAN puts rutile above anatase, and hcp Co above bcc."], "values": {"plasma_frequency_eV": 1.4, "rms_fermi_velocity_1e5_m_per_s": 3.82, "resistivity_times_mean_free_path_1e-16_ohm_m2": 127}, "structure": {"cell": {"a": 5.55}, "sites": [["Cs", "1a", 0, 0, 0], ["Hg", "1b", 0.5, 0.5, 0.5], ["Br", "3c", 0, 0.5, 0.5]], "relaxed_in": "r²SCAN+rVV10", "starting_structure": "a calculated one from the Materials Project"}, "ground_state": {"method": "r²SCAN+rVV10", "program": "dft", "energy_above_hull_meV_per_atom": 15, "magnetic_order": "none"}, "notes_on_the_results": {"notes": ["On their own k-mesh, these sums have 0.18 states per eV and atom at the Fermi level.", "The remaining notes are on the crystal's structure and ground state.", "The crystal lies 15 meV per atom above another structure of this formula, one from the Materials Project in space group C2/c."]}, "run_times": {"this_property": ["r²SCAN+rVV10 single point with band energies, 2 runs (5 atoms, 256 k-points): 8 s (bands at 28 k-points) and 10 s (bands at 60 k-points) on 4 vCPUs (AMD EPYC).", "r²SCAN+rVV10 single point with band energies (5 atoms, 256 k-points, bands at 320 k-points): 9 s on 16 vCPUs (AMD EPYC).", "BoltzTraP2, band interpolation and Boltzmann transport, 2 runs (5 atoms, 3 bands): 4 s (28 irreducible k-points) and 4 s (60 irreducible k-points) on 4 vCPUs (AMD EPYC).", "Together these used 4.1 vCPU-minutes."]}}